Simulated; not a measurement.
{"formula": "Ca2MgCu3", "space_group": "P6_3/mmc", "property": "relaxed structure and formation energy", "method": {"name": "r²SCAN", "program": "dft", "known_error": "On alloys and other crystals with few anions or none in our tests, it missed measured formation enthalpies by 0.05 eV per atom and volumes by 1.5% on average. Its competing phases and elements may have used any of our builds. Put on one zero, their energies agreed within 0.13 meV per atom in nine of ten, but about one magnetic run in fifty ended in another state."}, "notes": ["A learned potential took the relaxation's first steps, and DFT finished it. No distortion of lower symmetry was looked for, except any that an order of spins or orbitals brings, so the crystal may be unstable against one.", "The hull is built from a list of measured and predicted phases of these elements, in the same method. Most of those were relaxed by a learned potential and then loosely by DFT, which in a few left the potential's cell as it was.", "In our tests the cohesive energies of 22 transition metals missed by 0.4 eV per atom on average, and a compound carries its elements' errors in proportion.", "The states at the Fermi level are averaged over about 0.1 eV.", "The formation energy is relative to fcc Ca, hcp Mg and fcc Cu.", "Our list of phases has no other structure of this formula, so none was compared."], "structure": {"cell": {"a": 5.579, "c": 8.634}, "sites": [["Ca", "4f", "1/3", "2/3", 0.0635], ["Mg", "2a", 0, 0, 0], ["Cu", "6h", 0.8229, 0.6458, 0.25]], "relaxed_in": "r²SCAN", "before_relaxation": {"source": "a calculated one from the Alexandria database", "space_group": "P6_3/mmc", "cell": {"a": 5.644, "c": 8.644}, "sites": [["Ca", "4f", "1/3", "2/3", 0.0622], ["Mg", "2a", 0, 0, 0], ["Cu", "6h", 0.8234, 0.6468, 0.25]]}}, "values": {"formation_energy_eV_per_atom": -0.028, "energy_above_hull_meV_per_atom": 89, "cohesive_energy_eV_per_atom": 2.95, "band_gap_eV": 0.0, "states_at_fermi_level_per_eV_per_atom": 0.61, "unenhanced_sommerfeld_coefficient_mJ_per_K2_per_mol_of_atoms": 1.44, "density_g_per_cm3": 4.21, "volume_Å3_per_atom": 19.39, "magnetic_order": "none", "dimensions_of_bonding": 3, "is_polar": false, "nearest_neighbours_Å": {"Cu–Cu": 2.61, "Mg–Cu": 2.75, "Ca–Cu": 3.1}, "neighbours": {"Ca": "9 Cu (3 at 3.10 and 6 at 3.22 Å), 4 Ca (1 at 3.22 and 3 at 3.40 Å) and 3 Mg at 3.27 Å", "Mg": "6 Cu at 2.75 Å and 6 Ca at 3.27 Å [icosahedron]", "Cu": "4 Cu (2 at 2.61 and 2 at 2.96 Å), 2 Mg at 2.75 Å and 6 Ca (2 at 3.10 and 4 at 3.22 Å) [icosahedron]"}, "lowest_mixture_of_other_formulas": [{"formula": "CaCu", "space_group": "P2_1/m", "share_of_atoms": 0.5, "formation_energy_eV_per_atom": -0.108, "structure_is_from": "the Materials Project"}, {"formula": "CaMg2Cu9", "space_group": "P6_3/mmc", "share_of_atoms": 0.333, "formation_energy_eV_per_atom": -0.123, "structure_is_from": "OQMD"}, {"formula": "CaMg2", "space_group": "P6_3/mmc", "share_of_atoms": 0.167, "formation_energy_eV_per_atom": -0.131, "structure_is_from": "the Materials Project"}], "energy_above_that_mixture_meV_per_atom": 89}, "notes_on_the_results": {"notes": ["No lower state came from starting with parallel or opposed spins."]}, "run_times": {"relaxation_and_ground_state": ["The learned potential PET-MAD, first guess at the structure, which DFT may not use (12 atoms): 17 s on 4 vCPUs (Intel Xeon).", "r²SCAN single point, 10 runs (12 atoms): from 11 s (192 k-points, light settings) to 33 s (196 k-points, spin-polarised, light settings) on 4 vCPUs (Intel Xeon), summing to 3.7 min.", "r²SCAN single point, 2 runs (24 atoms, 96 k-points, spin-polarised, light settings): 37 to 64 s each on 16 vCPUs (Intel Xeon).", "r²SCAN relaxation, 2 runs (12 atoms): 12 s (245 k-points, 6 steps) and 17 s (486 k-points, 4 steps) on 16 vCPUs (Intel Xeon).", "r²SCAN single point with band energies (12 atoms, 245 k-points, bands at 95 k-points): 10 s on 16 vCPUs (Intel Xeon).", "Together these used 53 vCPU-minutes."]}}